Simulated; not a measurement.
{"formula": "Sc2MgIn", "space_group": "Cmcm", "property": "plasma frequency and Fermi velocity", "method": {"name": "r²SCAN", "program": "Our DFT code and BoltzTraP2 26.3.1", "known_error": "In our tests on 28 metals, its plasma frequencies missed the measured ones by 13% in the median and were mostly too high, most of all in the magnets Fe and FeSn, at 1.7 and 2.6 times the measured."}, "notes": ["BoltzTraP2 interpolated the bands from 1277 irreducible k-points. The sums over the Fermi surface are at 300 K, without spin–orbit coupling, averaged over magnetic domains. The plasma frequency is Drude's, unscreened. All electrons are taken to have one mean free path λ, which isn't calculated. Correlations that make electrons heavier are left out.", "These are the figures of the magnetic order that is given, and can change much with that order."], "caution": "The crystal's structure or ground state is in some doubt; see the notes after the results.", "structure": {"cell": {"a": 6.696, "b": 10.475, "c": 5.117}, "sites": [["Sc", "8g", 0.2443, 0.104, 0.25], ["Mg", "4c", 0, 0.36, 0.25], ["In", "4c", 0, 0.8455, 0.25]], "relaxed_in": "r²SCAN", "starting_structure": "a calculated one from the Open Quantum Materials Database"}, "values": {"plasma_frequency_eV": 2.24, "rms_fermi_velocity_1e5_m_per_s": 2.69, "resistivity_times_mean_free_path_1e-16_ohm_m2": 30.0, "lowest_plasma_frequency_eV": 2.17, "highest_plasma_frequency_eV": 2.35, "resistivity_times_mean_free_path_along_best_axis_1e-16_ohm_m2": 27.0, "resistivity_times_mean_free_path_along_worst_axis_1e-16_ohm_m2": 33.7}, "ground_state": {"method": "r²SCAN", "program": "our DFT code", "energy_above_hull_meV_per_atom": 0, "magnetic_order": "antiferromagnetic"}, "notes_on_the_results": {"notes": ["The plasma frequency is 2.35 eV along b, 2.19 along a and 2.17 along c, with a root mean square of 2.24. On their own k-mesh, these sums have 0.60 states per eV and atom at the Fermi level.", "The resistivity times λ is 27.0 × 10⁻¹⁶ Ω m² along b, 30.0 along c and 33.7 along a, with a harmonic mean of 30.0.", "The remaining notes are on the crystal's structure and ground state.", "An estimate puts this formula's other structure higher. It rests on a stored DFT result in VASP's r²SCAN, shifted by a fit to the scale of our DFT code's r²SCAN. Only the shift depends on a structure that a learned potential relaxed.", "DFT often gives a metal weak moments that the real one lacks, so this one's may not be real.", "In its magnetic order, a distortion strains the crystal by up to 0.7% and shifts atoms by up to 0.02 Å, which is averaged out in the structure that is given."]}, "run_times": {"this_property": ["Our DFT code, r²SCAN single point with band energies, 8 runs (16 atoms, 256 k-points, spin-polarised): from 42 s (bands at 182 k-points) to 2.0 min (bands at 638 k-points) on 16 vCPUs (AMD EPYC), summing to 9.9 min.", "BoltzTraP2, band interpolation and Boltzmann transport, 4 runs (16 atoms, 18 bands): from 3 s (182 irreducible k-points) to 9 s (1,277 irreducible k-points) on 4 vCPUs (Intel Xeon), summing to 21 s.", "Together these used 2.7 vCPU-hours."]}}